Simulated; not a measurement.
{"formula": "RbKNbF6", "space_group": "P-31c", "property": "refractive index and optical absorption", "method": {"name": "r²SCAN by independent particles, moved to HSE06's gap, without excitons, local fields, phonons or spin–orbit coupling", "program": "dft", "known_error": "We have no test on magnets, and in our tests on 54 other crystals with direct gaps over 1.2 eV, it missed the refractive index measured below the gap by 3% on average."}, "notes": ["The onsets share the error of HSE06's gap. In our one test on a magnet of a 4d or 5d metal HSE06's gap was about 2 eV wider than the measured one, and in 44 magnetic insulators of 3d metals it missed by 0.7 eV on average.", "The remaining notes are on the crystal's structure and ground state.", "r²SCAN can choose the wrong magnetic order, or give one to a crystal that really has none."], "caution": "Some of these results are doubtful; see the notes after them.", "structure": {"cell": {"a": 6.552, "c": 9.453}, "sites": [["Rb", "2b", 0, 0, 0], ["K", "2c", "1/3", "2/3", 0.25], ["Nb", "2d", "2/3", "1/3", 0.25], ["F", "12i", 0.0726, 0.4074, 0.6417]], "relaxed_in": "r²SCAN", "starting_structure": "a calculated one from the Alexandria database"}, "values": {"refractive_index_at_long_wavelengths": 1.43, "electronic_permittivity": 2.05, "refractive_index_at_589_nm": 1.44, "refractive_index_at_589_nm_by_polarisation": {"across c": 1.45, "along c": 1.43}, "birefringence_at_long_wavelengths": 0.015, "birefringence_at_589_nm": 0.016, "abbe_number": null, "onset_of_direct_absorption_at_1_per_μm_eV": 6.88, "onset_above_band_gap_eV": 4.4, "onset_of_direct_absorption_at_10_per_μm_eV": 8.21, "direct_absorption_at_589_nm_per_μm": 0, "efficiency_of_an_ideal_solar_cell_0.5_μm_thick_by_direct_absorption_percent": 0.4}, "ground_state": {"method": "r²SCAN", "program": "dft", "energy_above_hull_meV_per_atom": 39, "magnetic_order": "ferromagnetic", "kind_of_order_is_decided_in_this_method": false}, "notes_on_the_results": {"notes": ["Every transition is moved up by 1.51 eV, which makes the least direct gap 2.48 eV, as in HSE06. That is also its band gap, to within 0.02 eV.", "The transition across r²SCAN's least direct gap, at M, is forbidden or nearly so: its Kane energy 2|p|²/m is under 0.01 eV. No transition at that point up to 3.0 eV higher has a mean Kane energy of 1 eV.", "Direct absorption that is under 1 per μm, but can still matter in a thick piece, begins at the least direct gap of 2.48 eV.", "Some polarisation reaches 1 per μm at 5.67 eV, but from 5.90 to 6.71 eV none does, and only at 7.16 eV do they all. By axis, it is first reached at 7.16 eV across c and 5.67 eV along c. In between, the strongest absorption falls back to 0.23 per μm, at 6.02 eV.", "Up to 9 eV, the mean ε₂, smoothed by 0.1 eV, has a peak of 2.4 at 8.7 eV.", "The mean index doesn't rise from 656 nm to 486, where it is 1.44 and 1.44, so it has no Abbe number.", "Sunlight (AM1.5G) offers 6.5 mA/cm² above the band gap of 2.47 eV, of which a film 500 nm thick on a mirror, with no reflection at its front, absorbs 0.2. With only the radiative loss of a perfect absorber with that gap, a film's efficiency would be 0.4%. That is as uncertain as the absorption near the edge.", "The shift exceeds the gap that it corrects, so the strength of the absorption near the edge is uncertain. Where that absorption is strong, the index is uncertain too, even at long wavelengths. In a magnet one shift for all transitions is crude, and those within an ion's own shell, which colour many such crystals, are missing.", "A weaker band lies below the main absorption, and the onset at 1 per μm may be either's.", "The remaining notes are on the crystal's structure and ground state.", "The magnetic order is undecided, since the lowest states are too close to rank with confidence.", "Without a U, the gap in r²SCAN of a compound with moments on an open d shell can be several times too narrow."]}, "run_times": {"this_property": ["HSE06 single point with band energies (18 atoms, 24 k-points, bands at 3 k-points, spin-polarised): 61 s on 16 vCPUs (Intel Xeon).", "r²SCAN single point with independent-particle optics (18 atoms, 144 k-points, 153 bands, k·p interpolation between the k-points, spin-polarised): 49 s on 16 vCPUs (Intel Xeon).", "r²SCAN single point with independent-particle optics (18 atoms, 144 k-points, 1 k-point for the optics, 36 empty bands, spin-polarised): 31 s on 16 vCPUs (Intel Xeon).", "Together these used 38 vCPU-minutes."]}}